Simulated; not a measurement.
{"formula": "CsYHgSe3", "space_group": "Cmcm", "property": "relaxed structure and ground state", "method": {"name": "B3LYP", "program": "dft", "in_general": "The crystal is relaxed with density functional theory in a plane-wave PAW code, using B3LYP, a hybrid functional that was fitted to molecules, with a fifth of exact exchange, with spin. DFT starts from a learned potential's guess (PET-MAD or PET-OMat) where that lies near the starting structure, and from the starting structure too where the guess goes far. A few collinear magnetic orders are tried wherever a moment survives, and the relaxation keeps the starting symmetry unless such an order lowers it. All this is at 0 K, for perfectly ordered crystals, without zero-point energy, spin–orbit coupling, a Hubbard U or long-range dispersion forces. Here r²SCAN relaxes each crystal first and searches its magnetic orders. B3LYP then relaxes it again on a coarser k-mesh, and its energy is corrected to the usual mesh by the change that r²SCAN shows between the two. In HSE06, where we tested it, that leaves an error of about 2 meV per atom in an insulator, and up to 20 in a metal. Where both functionals give a crystal no moments and a gap of over 0.15 eV, and r²SCAN shows that the coarser mesh displaces its structure, that is corrected in the same way."}, "structure": {"cell": {"a": 4.371, "b": 16.638, "c": 11.34}, "sites": [["Cs", "4c", 0, 0.2614, 0.25], ["Y", "4a", 0, 0, 0], ["Hg", "4c", 0, 0.5501, 0.25], ["Se", "4c", 0, 0.9446, 0.25], ["Se", "8f", 0, 0.3841, 0.5405]], "relaxed_in": "B3LYP", "starting_structure": "a measured one from the Crystallography Open Database", "before_relaxation": {"space_group": "Cmcm", "cell": {"a": 4.223, "b": 15.839, "c": 10.997}, "sites": [["Cs", "4c", 0, 0.2563, 0.25], ["Y", "4a", 0, 0, 0], ["Hg", "4c", 0, 0.5472, 0.25], ["Se", "4c", 0, 0.9399, 0.25], ["Se", "8f", 0, 0.3784, 0.5416]]}}, "values": {"volume_Å3_per_atom": 34.36, "density_g_per_cm3": 5.31, "formation_energy_eV_per_atom": -1.406, "band_gap_eV": 2.57, "least_direct_gap_eV": 2.57, "magnetic_order": "none"}, "measured": ["Measured at 153 K: a = 4.223 Å, b = 15.839 Å and c = 10.997 Å (Mitchell et al., Inorganic Chemistry, 2003; COD 4313795). The relaxed volume is 12.1% larger. In the measured cell, the relaxed fractional coordinates put every atom within 0.10 Å of its measured place."], "notes_on_the_results": {"notes": ["Relaxed CsYHgSe₃: space group Cmcm, 12 atoms in the primitive cell, 34.36 Å³ per atom, 5.31 g/cm³", "Neighbours: Cs has 8 Se (2 at 3.75, 2 at 3.88 and 4 at 4.03 Å). Y has 6 Se (4 at 2.95 and 2 at 2.98 Å) [YSe₆ octahedron, angles 84 to 96°]. Hg has 4 Se (2 at 2.62 and 2 at 2.80 Å) [HgSe₄ tetrahedron, angles 102 to 130°]. Se1 has 2 Hg at 2.80 Å, 2 Y at 2.98 Å and 2 Cs at 3.75 Å. Se2 has 1 Hg at 2.62 Å, 2 Y at 2.95 Å and 3 Cs (1 at 3.88 and 2 at 4.03 Å). The shortest Y–Hg distance is 3.68 Å.", "Formation energy: −1.406 eV per atom, from bcc Cs (space group Im-3m), hcp Y (space group P6_3/mmc, antiferromagnetic in the lowest state that our search found in B3LYP, unlike the real metal), solid Hg (space group R-3m) and trigonal Se (space group P3_121).", "Magnetism: no moments.", "r²SCAN had relaxed the crystal to 31.94 Å³ per atom.", "Band gap (B3LYP): 2.57 eV, direct, at Γ. On this structure r²SCAN's gap is 1.80 eV, and direct."]}, "run_times": {"this_calculation": ["r²SCAN single point, 4 runs (12 atoms): from 8 s (20 k-points) to 18 s (120 k-points) on 4 vCPUs (AMD EPYC), summing to 52 s.", "r²SCAN relaxation (12 atoms, 24 k-points, 5 steps): 13 s on 4 vCPUs (AMD EPYC).", "B3LYP relaxation (12 atoms, 20 k-points, 7 steps): 72 s on 16 vCPUs (AMD EPYC).", "r²SCAN single point with band energies (12 atoms, 24 k-points, bands at 49 k-points): 10 s on 16 vCPUs (Intel Xeon).", "r²SCAN single point with band energies (12 atoms, 24 k-points, bands at 4 k-points): 8 s on 4 vCPUs (AMD EPYC).", "B3LYP single point (12 atoms, 24 k-points): 19 s on 16 vCPUs (AMD EPYC).", "Together these used 32 vCPU-minutes."]}}